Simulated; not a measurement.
{"formula": "KAsO3", "space_group": "P-1", "property": "large polarons", "method": {"name": "r²SCAN, by Fröhlich's model and Feynman's solution of it, from the band masses, the Born charges and the vibrations at Γ", "program": "dft", "known_error": "In our tests on six simple semiconductors and halides, the electrons' coupling lay within 20% of the value that follows from measurements in five (listed by Devreese, arXiv:cond-mat/0004497) and was half of it in CuCl (whose measured phonon we took from memory), and holes, edges of d or f bands and compounds of Pb, Bi or Po weren't tested."}, "notes": ["Spin–orbit coupling is left out. Where an edge is made of the levels of As, other than s levels, it can change that carrier's mass severalfold, and the other values change with the mass.", "Masses are in electron masses, at the polar phonons' energy from each band edge, and α is the Fröhlich coupling. The model leaves out short-range forces, which can trap a carrier whatever its α.", "The remaining notes are on the crystal's structure and ground state.", "The gap in r²SCAN is typically 20 to 30% too narrow, by our tests."], "structure": {"cell": {"a": 7.573, "b": 7.58, "c": 10.319, "alpha": 85.38, "beta": 68.82, "gamma": 73.02}, "sites": [["K", "2i", 0.0897, 0.3977, 0.1609], ["K", "2i", 0.2451, 0.2617, 0.4985], ["K", "2i", 0.2703, 0.949, 0.837], ["As", "2i", 0.1687, 0.8604, 0.2059], ["As", "2i", 0.2698, 0.7631, 0.4765], ["As", "2i", 0.4751, 0.4794, 0.7983], ["O", "2i", 0.0013, 0.7493, 0.2433], ["O", "2i", 0.1143, 0.6407, 0.5442], ["O", "2i", 0.1445, 0.0416, 0.1091], ["O", "2i", 0.1922, 0.9268, 0.3588], ["O", "2i", 0.2409, 0.5401, 0.8941], ["O", "2i", 0.3327, 0.8797, 0.5708], ["O", "2i", 0.4099, 0.7139, 0.122], ["O", "2i", 0.403, 0.3653, 0.2376], ["O", "2i", 0.4987, 0.6267, 0.3581]], "relaxed_in": "r²SCAN", "starting_structure": "a measured one from the Crystallography Open Database"}, "values": {"electron_frohlich_coupling": 4.27, "electron_polaron_binding_meV": 153, "electron_polaron_mass_m_e": 1.8, "hole_frohlich_coupling": null, "hole_polaron_binding_meV": null, "hole_polaron_mass_m_e": null, "mean_longitudinal_polar_phonon_meV": 34}, "ground_state": {"method": "r²SCAN", "program": "dft", "energy_above_hull_meV_per_atom": 0, "magnetic_order": "none"}, "notes_on_the_results": {"notes": ["ε∞ is 2.41 and ε₀ is 5.94, and 1/ε∞ − 1/ε₀, as a mean over directions, is 0.247. The longitudinal polar modes that screen most lie between 10 and 101 meV. One mean stands for them only roughly.", "Electrons, at Γ: the conductivity mass is 0.63, and α uses ⟨√m⟩² = 0.62. Summed over the polar modes, α is 4.27, and with a mean phonon of 34 meV the length √(ħ/2mω) is 13.5 Å. The polaron is bound by 153 meV, and its mass is 1.8.", "Holes, at Γ: by our interpolation, one of their bands is flat, or curves the other way, in some direction, so no mass is given, and the model isn't applied.", "Each band within 0.12 eV of an edge is calculated out to 0.4 Å⁻¹ from it, and interpolated smoothly between the calculated directions. The conductivity mass is from the carriers' mean squared speed in those bands, by Boltzmann's weights. Their kT is set to two fifths of the phonons' energy, so that a parabolic band's current would be carried at that energy.", "For the coupling and the range of masses, a band is taken as a parabola in each direction, which understates α and the polaron's mass where it flattens further out. Where it doesn't reach the phonons' energy, the parabola is fitted where it comes nearest to that, and is rough. In the coupling, a split-off band counts by its Boltzmann factor at 300 K, or is left out if it's over 0.04 eV away and flat in some direction. A polaron's mass is the conductivity mass times the factor that Feynman's whole solution gives for the ellipsoid that best fits its band."]}, "run_times": {"this_property": ["r²SCAN DFPT Γ-point phonons, permittivity and Born charges with their ground state (30 atoms, 18 k-points, further k-points of its own for the field's response): 1.7 min on 16 vCPUs (Intel Xeon).", "r²SCAN single point with band energies, 3 runs (30 atoms, 18 k-points): from 9 s (bands at 15 k-points) to 50 s (bands at 189 k-points) on 16 vCPUs (Intel Xeon), summing to 75 s.", "r²SCAN single point with band energies (30 atoms, 18 k-points, bands at 190 k-points): 32 s on 16 vCPUs (Intel Xeon).", "Together these used 56 vCPU-minutes."]}}